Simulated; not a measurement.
{"formula": "Pt2Cu3Zn", "space_group": "P2_1/m", "property": "plasma frequency and Fermi velocity", "method": {"name": "r²SCAN", "program": "The DFT code and BoltzTraP2 26.3.1", "known_error": "In our tests on 28 metals, its plasma frequencies missed the measured ones by 13% in the median and were mostly too high, most of all in the magnets Fe and FeSn, at 1.7 and 2.6 times the measured."}, "notes": ["BoltzTraP2 interpolated the bands from 945 irreducible k-points. The sums over the Fermi surface are at 300 K, without spin–orbit coupling. The plasma frequency is Drude's, unscreened. All electrons are taken to have one mean free path λ, which isn't calculated. Correlations that make electrons heavier are left out."], "structure": {"cell": {"a": 5.273, "b": 3.78, "c": 7.902, "beta": 91.3}, "sites": [["Pt", "2e", 0.1351, 0.25, 0.4074], ["Pt", "2e", 0.6382, 0.25, 0.0919], ["Cu", "2e", 0.1329, 0.25, 0.0789], ["Cu", "2e", 0.6153, 0.25, 0.751], ["Cu", "2e", 0.6239, 0.25, 0.4223], ["Zn", "2e", 0.1162, 0.25, 0.7476]], "relaxed_in": "r²SCAN", "starting_structure": "a calculated one from the Alexandria database"}, "values": {"plasma_frequency_eV": 5.82, "rms_fermi_velocity_1e5_m_per_s": 7.38, "resistivity_times_mean_free_path_1e-16_ohm_m2": 11.6, "lowest_plasma_frequency_eV": 5.51, "highest_plasma_frequency_eV": 6.26, "resistivity_times_mean_free_path_along_best_axis_1e-16_ohm_m2": 10.8, "resistivity_times_mean_free_path_along_worst_axis_1e-16_ohm_m2": 12.2}, "ground_state": {"method": "r²SCAN", "program": "dft", "energy_above_hull_meV_per_atom": 47, "magnetic_order": "none"}, "notes_on_the_results": {"notes": ["The plasma frequency is 6.26 eV at 18° from the normal to the ab plane, 5.66 at 18° from a and 5.51 along b, with a root mean square of 5.82. On their own k-mesh, these sums have 0.31 states per eV and atom at the Fermi level.", "The resistivity times λ is 10.8 × 10⁻¹⁶ Ω m² at 2° from [101], 12.0 at 20° from [10−1] and 12.2 along b, with a harmonic mean of 11.6."]}, "run_times": {"this_property": ["r²SCAN single point with band energies, 6 runs (12 atoms, 288 k-points): from 15 s (bands at 133 k-points) to 33 s (bands at 320 k-points) on 16 vCPUs (Intel Xeon), summing to 2.6 min.", "BoltzTraP2, band interpolation and Boltzmann transport, 3 runs (12 atoms): from 11 s (6 bands, 133 irreducible k-points) to 16 s (7 bands, 945 irreducible k-points) on 4 vCPUs (AMD EPYC), summing to 40 s.", "Together these used 44 vCPU-minutes."]}}